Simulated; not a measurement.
{"case": "H as an interstitial at the interface of C54-TiSi₂(111) on Si(001)", "method": "The results below are calculated by density functional theory, and not measured. Each follows the name of its functional. The learned potential PET-MAD relaxed 357 starting structures. From its lowest, the roomiest holes and displacements of the best, r²SCAN in our DFT code (PAW, 500 eV, Gaussian smearing of 0.1 eV) relaxed 35 to 0.02 eV/Å on a shifted 3×2 k-mesh, and gave the listed sites' values on 6×4. The slab has a dipole correction. Its two ends are held, at the distance that PET-MAD's relaxation or else the clean cell gave, unless r²SCAN's stress across it was over 0.3 GPa and so reset that. HSE06, also in our DFT code, ran on the whole cell at r²SCAN's structures. Its value is its difference from r²SCAN on 3×2, added to r²SCAN's. Taking that on 2×1 instead moves the energies and shifts that are given by up to 0.01 eV. For 4 of HSE06's sites our DFT code warned that a state with a gap or unpaired electrons might lie lower, which wasn't pursued. Band edges are the bulk crystal's in the same functional, placed in the cell by the potential at its atoms. For the lower density, only each region's lowest site, and any undistorted rival of a distorted one, were relaxed again by r²SCAN in a wider cell, with spin where they had it and values on 3×3. The meshes leave a change of under about 0.03 eV between the densities unresolved. A site has spin only where a moment is given. Nothing has spin–orbit coupling.", "check_against_measurements": "This method failed its check against measurements: r²SCAN missed 14 segregation and partition energies at silicides and germanides by 0.46 eV (root mean square), against 0.28 eV for guessing zero, though nearly all of those rest on one study each and about half weren't at equilibrium. Its shifts at the lowest site missed 22 measured changes in the effective barrier, mostly at unknown densities of dopant, by 0.26 eV, against 0.29 eV for guessing no change, and had the right sign for only 11 of the 15 that were 0.1 eV or more. No measurement tested the segregation energy from the semiconductor's interior, which site is lowest, the barriers themselves, or any value in HSE06 or at the lower density.", "numerical_checks": "In 24 cases at contacts, r²SCAN single points in VASP came within 0.08 eV of our DFT code's for one segregation energy each and any shift, and a finer k-mesh moved those by up to 0.04 eV. A longer search found no lower site for that energy but for a form of Se in Si that only a dense sheet can take. A slab thinner by a fifth moved four dopants' energies at one contact by up to 0.07 eV from the semiconductor's interior and 0.13 eV from the metal's.", "limits": "This is one ordered interface at 0 K, with one dopant atom in each cell. It has no steps, dislocations, vacancies, clusters or second phases, which can dominate a real sample, and nothing tests whether so much of the dopant would dissolve.", "interface": "Calculated figures here are r²SCAN's, unless another method is named. C54-TiSi₂ (space group Fddd, with a = 8.23, b = 4.78 and c = 8.52 Å before straining) is laid with its (111) face on Si(001), and its [1 0 −1] direction along the semiconductor's [1 1 0]. The semiconductor has r²SCAN's own lattice, and the contact is strained to fit it, by −2.5% along that direction and +1.2% across it, with a shear strain of 1.3%. That leaves it under a mean compression of 1.7 GPa, which a relaxed film lacks. That stress raises a dopant's energy inside the contact by about 0.05 eV for each 5 Å³ that it adds, and does the opposite for one that shrinks the crystal. This orientation was picked because it fits a small cell, and needn't be the one in which a real film grows. The Si ends in a plane of 6 Si, with 2 bonds between those atoms. The next plane has 1 Si, and the one over it 4 Ti and 3 Si. At the interface, 1 Si lies off the contact's own sites, and is counted with it. The bonds from the semiconductor to the contact, up to 1.2 times the sum of the covalent radii, are 19 Si–Ti of 2.52 to 3.12 Å and 5 Si–Si of 2.36 to 2.57 Å. The slab has 30 Å of the semiconductor under 16 Å of the contact. The contact's far face is held on the strained crystal's sites, and is bare. Hydrogen closes every bond of the semiconductor's far face. The learned potential PET-MAD searched over where each crystal ends and how the two lie, with single atoms of Ti and Si added or removed, and r²SCAN relaxed 10 of its lowest structures. The lowest of those was taken. Short anneals with that potential then found no lower arrangement of the same atoms. The search may have missed a lower structure, and kept only abrupt ones, so any mixing or further reaction of the two crystals is left out. The structure wasn't compared with a measured one.", "definitions": "The segregation energy is that of the cell with H on the lowest site found at the interface, less that with it on the lowest found in one side's interior, both as an interstitial. It is negative where the dopant prefers the interface, which reaches from about 4.0 Å under the boundary to 3.9 Å over it. The boundary is the height at which Si, below, meets C54-TiSi₂. The energies in sites count from that lowest site at the interface. Every cell is neutral and has one dopant, so in an interior too the dopants form a sheet. Its carriers can pass to the other side, 1 to 2 nm away, so that reference isn't a bulk crystal's at a set Fermi level. The shift is the doped cell's barrier for electrons less the clean cell's, from the electrostatic potential at the deep atoms of each side, so that it includes any band bending in the first 1 to 2 nm. The barrier for holes changes by as much the other way. A barrier lies between the Fermi level and a band edge of bulk Si, and is negative where the Fermi level is in that band. H was also tried in place of Si or Ti, with DFT only where the potential put that near the lowest. Sites that replace different atoms are compared at the chemical potentials that the crystals Si and TiSi₂ set.", "dopant_density_in_1e14_per_cm2": 1.12, "segregation_energy_eV": {"from the interior of Si": {"r2SCAN": -1.88, "HSE06": -2.07}, "from the interior of C54-TiSi₂": {"r2SCAN": -0.83, "HSE06": -0.86}}, "electron_barrier_shift_eV": {"r2SCAN": 0.0, "HSE06": 0.0}, "lowest_site_at_the_interface": {"relaxed_in": "r2SCAN", "place": "the interface", "sort": "as an interstitial", "height_over_the_boundary_A": 0.3, "neighbours": "2 Ti at 1.86 Å"}, "partition_energy_eV": {"inside C54-TiSi₂ less inside Si": {"r2SCAN": -1.06, "HSE06": -1.21}}, "barriers_eV": {"r2SCAN": {"clean": {"for electrons": 0.34, "for holes": 0.44}, "doped": {"for electrons": 0.34, "for holes": 0.44}}, "HSE06": {"clean": {"for electrons": 0.49, "for holes": 0.66}, "doped": {"for electrons": 0.49, "for holes": 0.66}}}, "at_a_lower_density_in_r2SCAN": {"dopant_density_in_1e14_per_cm2": 0.56, "segregation_energy_eV": {"from the interior of Si": -1.9, "from the interior of C54-TiSi₂": -0.82}, "electron_barrier_shift_eV": 0.0, "neighbours_at_the_interface": "2 Ti at 1.86 Å"}, "sites": [{"relaxed_in": "r2SCAN", "place": "the interior of Si", "sort": "as an interstitial", "height_over_the_boundary_A": -14.9, "neighbours": "2 Si at 1.60 Å", "counts_as_the_interface": false, "energy_eV": {"r2SCAN": 1.9}, "raises_the_upper_ends_levels_against_the_lowers_by_eV": {"r2SCAN": 0.36}}, {"relaxed_in": "r2SCAN", "place": "the interior of Si", "sort": "as an interstitial", "height_over_the_boundary_A": -13.5, "neighbours": "2 Si at 1.61 Å", "counts_as_the_interface": false, "energy_eV": {"r2SCAN": 1.88, "HSE06": 2.07}, "raises_the_upper_ends_levels_against_the_lowers_by_eV": {"r2SCAN": 0.34}}, {"relaxed_in": "r2SCAN", "place": "the interface", "sort": "as an interstitial", "height_over_the_boundary_A": -0.6, "neighbours": "1 Si at 1.59 Å and 1 Ti at 1.96 Å", "largest_move_of_another_atom_A": 1.3, "counts_as_the_interface": true, "energy_eV": {"r2SCAN": 0.15, "HSE06": 0.16}, "electron_barrier_shift_eV": {"r2SCAN": 0.03, "HSE06": 0.03}}, {"relaxed_in": "r2SCAN", "place": "the interface", "sort": "as an interstitial", "height_over_the_boundary_A": 0.3, "neighbours": "2 Ti at 1.83 to 1.87 Å", "largest_move_of_another_atom_A": 1.2, "counts_as_the_interface": true, "energy_eV": {"r2SCAN": 0.25}, "electron_barrier_shift_eV": {"r2SCAN": 0.07}}, {"relaxed_in": "r2SCAN", "place": "the interface", "sort": "as an interstitial", "height_over_the_boundary_A": 0.3, "neighbours": "2 Ti at 1.86 Å", "counts_as_the_interface": true, "energy_eV": {"r2SCAN": 0.0, "HSE06": 0.0}, "electron_barrier_shift_eV": {"r2SCAN": 0.0, "HSE06": 0.0}}, {"relaxed_in": "r2SCAN", "place": "the interface", "sort": "as an interstitial", "height_over_the_boundary_A": 0.4, "neighbours": "2 Ti at 1.81 to 1.84 Å", "counts_as_the_interface": true, "energy_eV": {"r2SCAN": 0.25}, "electron_barrier_shift_eV": {"r2SCAN": 0.04}}, {"relaxed_in": "r2SCAN", "place": "the interior of C54-TiSi₂", "sort": "as an interstitial", "height_over_the_boundary_A": 8.5, "neighbours": "2 Ti at 1.80 to 1.84 Å and 2 Si at 1.80 to 1.83 Å", "counts_as_the_interface": false, "energy_eV": {"r2SCAN": 0.83}}, {"relaxed_in": "r2SCAN", "place": "the interior of C54-TiSi₂", "sort": "as an interstitial", "height_over_the_boundary_A": 9.7, "neighbours": "2 Si at 1.81 Å and 2 Ti at 1.83 to 1.84 Å", "counts_as_the_interface": false, "energy_eV": {"r2SCAN": 0.83, "HSE06": 0.86}}], "change_in_an_electrons_potential_energy": {"about": "In r²SCAN, with the dopant on that lowest site: the median over the other atoms in slices of 4 Å, against the deep atoms of Si.", "height_over_the_boundary_A": [-30, -26, -22, -18, -14, -10, -6, -2, 2, 6, 10, 14], "eV": [0.0, 0.0, 0.0, 0.0, 0.0, 0.0, 0.0, 0.0, -0.01, 0.0, 0.0, 0.0]}, "structures": {"about": "Cartesian positions in Å, both relaxed in r²SCAN. The doped one has the lowest site at the interface, and began from PET-MAD's relaxed structure. Atoms count from 1.", "cell": [[7.6993, 0.0, 0.0], [0.0, 11.5489, 0.0], [0.0, 0.0, 60.6625]], "boundary_z": 38.3, "held_atoms": [1, 2, 9, 10, 17, 18, 25, 26, 33, 34, 41, 42, 49, 50, 51, 52, 53, 54, 55, 56, 57, 58, 59, 60, 203, 204, 205, 206, 219, 220, 221, 222, 235, 236, 237, 238, 251, 252, 253, 254], "clean": ["Si 1.613 9.619 7.873", "Si 1.961 11.544 9.159", "Si 3.881 7.694 10.517", "Si 3.844 9.618 11.877", "Si 5.769 5.768 13.237", "Si 5.772 7.693 14.598", "Si 7.697 3.843 15.958", "Si 7.697 5.767 17.319", "Si 1.613 1.920 7.873", "Si 1.961 3.844 9.159", "Si 3.881 11.543 10.518", "Si 3.844 1.919 11.877", "Si 5.769 9.618 13.237", "Si 5.772 11.542 14.598", "Si 7.697 7.692 15.958", "Si 7.697 9.617 17.319", "Si 1.613 5.769 7.873", "Si 1.961 7.694 9.159", "Si 3.881 3.844 10.517", "Si 3.844 5.769 11.877", "Si 5.769 1.918 13.237", "Si 5.772 3.843 14.597", "Si 7.697 11.542 15.958", "Si 7.697 1.918 17.319", "Si 5.462 9.619 7.874", "Si 5.810 11.544 9.159", "Si 0.032 7.694 10.517", "Si 7.694 9.618 11.877", "Si 1.920 5.768 13.237", "Si 1.922 7.693 14.597", "Si 3.847 3.843 15.957", "Si 3.847 5.767 17.319", "Si 5.462 1.920 7.873", "Si 5.811 3.844 9.159", "Si 0.032 11.543 10.517", "Si 7.694 1.919 11.877", "Si 1.920 9.618 13.237", "Si 1.922 11.542 14.597", "Si 3.847 7.692 15.958", "Si 3.847 9.617 17.319", "Si 5.462 5.769 7.874", "Si 5.810 7.694 9.159", "Si 0.032 3.844 10.517", "Si 7.694 5.769 11.877", "Si 1.920 1.918 13.237", "Si 1.922 3.843 14.597", "Si 3.847 11.542 15.958", "Si 3.847 1.918 17.318", "H 0.140 9.620 7.670", "H 2.180 9.618 6.500", "H 0.139 1.919 7.671", "H 2.179 1.920 6.500", "H 0.139 5.769 7.670", "H 2.180 5.769 6.500", "H 6.028 9.619 6.500", "H 3.989 9.619 7.672", "H 3.989 1.919 7.672", "H 6.028 1.919 6.500", "H 6.028 5.769 6.500", "H 3.989 5.769 7.673", "Si 1.922 1.918 18.679", "Si 1.922 3.842 20.042", "Si 3.847 11.541 21.400", "Si 3.848 1.915 22.763", "Si 5.773 9.617 24.120", "Si 5.771 11.537 25.488", "Si 7.699 7.697 26.848", "Si 7.698 9.619 28.219", "Si 1.932 5.773 29.555", "Si 1.918 7.683 30.941", "Si 3.842 3.825 32.275", "Si 1.922 5.766 18.680", "Si 1.922 7.691 20.041", "Si 3.847 3.842 21.404", "Si 3.848 5.766 22.766", "Si 5.772 1.914 24.126", "Si 5.774 3.837 25.489", "Si 7.696 11.537 26.847", "Si 0.001 1.908 28.211", "Si 1.924 9.614 29.587", "Si 1.938 11.531 30.966", "Si 3.855 7.686 32.285", "Si 1.922 9.616 18.680", "Si 1.923 11.542 20.039", "Si 3.847 7.690 21.402", "Si 3.847 9.617 22.761", "Si 5.773 5.765 24.128", "Si 5.775 7.696 25.483", "Si 0.002 3.836 26.849", "Si 0.001 5.767 28.201", "Si 1.923 1.901 29.579", "Si 1.928 3.847 30.904", "Si 3.872 0.005 32.345", "Si 5.771 1.918 18.679", "Si 5.771 3.842 20.041", "Si 7.696 11.542 21.398", "Si 7.696 1.914 22.763", "Si 1.921 9.619 24.119", "Si 1.923 11.538 25.488", "Si 3.843 7.698 26.831", "Si 3.843 9.607 28.213", "Si 5.761 5.772 29.539", "Si 5.775 7.672 30.925", "Si 7.695 3.896 32.238", "Si 5.772 5.767 18.680", "Si 5.772 7.691 20.041", "Si 7.696 3.840 21.403", "Si 7.696 5.765 22.763", "Si 1.922 1.913 24.123", "Si 1.921 3.838 25.482", "Si 3.847 11.536 26.853", "Si 3.846 1.913 28.212", "Si 5.768 9.608 29.574", "Si 5.761 11.537 30.927", "Si 7.689 7.646 32.308", "Si 5.771 9.616 18.679", "Si 5.771 11.542 20.038", "Si 7.696 7.691 21.402", "Si 7.696 9.619 22.759", "Si 1.921 5.765 24.123", "Si 1.918 7.695 25.477", "Si 3.844 3.836 26.844", "Si 3.842 5.775 28.182", "Si 5.775 1.917 29.570", "Si 5.760 3.863 30.905", "Si 7.678 11.518 32.282", "Si 3.830 5.750 33.620", "Si 5.869 1.981 35.017", "Si 5.734 3.862 36.501", "Si 0.124 11.241 37.838", "Si 3.899 9.591 33.672", "Si 5.705 5.711 35.012", "Si 5.696 7.583 36.441", "Si 7.649 4.513 37.838", "Si 3.860 1.950 33.712", "Si 5.806 9.567 35.093", "Si 5.909 0.021 36.325", "Si 0.091 7.155 37.721", "Si 0.005 5.739 33.724", "Si 1.812 1.990 34.929", "Si 1.864 3.818 36.444", "Si 3.823 0.622 37.142", "Si 7.676 9.575 33.644", "Si 1.980 5.737 35.074", "Si 1.965 7.712 36.377", "Si 3.824 2.926 37.617", "Si 7.666 1.963 33.528", "Si 1.930 9.582 34.946", "Si 1.792 0.007 36.178", "Si 3.771 7.650 37.939", "Ti 1.725 3.331 39.183", "Ti 4.665 9.131 40.071", "Si 3.154 7.198 40.528", "Si 3.262 5.378 38.974", "Si 2.482 4.306 41.379", "Ti 2.464 0.499 42.938", "Ti 5.565 6.344 43.834", "Si 4.046 4.374 44.209", "Si 4.740 5.311 41.680", "Si 3.982 2.467 42.602", "Ti 5.539 0.287 39.170", "Ti 0.909 6.141 40.026", "Si 6.990 4.340 40.477", "Si 7.066 2.334 39.066", "Si 6.293 1.379 41.383", "Ti 6.310 9.157 42.975", "Ti 1.717 3.456 43.843", "Si 0.180 1.515 44.238", "Si 0.859 2.430 41.706", "Si 0.127 11.156 42.688", "Ti 1.539 9.011 39.182", "Ti 4.736 3.364 40.068", "Si 3.208 1.419 40.447", "Si 3.116 11.001 39.068", "Si 2.390 10.050 41.391", "Ti 2.454 6.279 42.959", "Ti 5.562 0.557 43.862", "Si 4.027 10.153 44.234", "Si 4.690 11.066 41.708", "Si 3.981 8.251 42.633", "Ti 5.570 6.324 39.160", "Ti 0.888 0.459 40.163", "Si 7.080 10.033 40.670", "Si 6.706 9.175 38.554", "Si 6.286 7.250 41.322", "Ti 6.304 3.389 42.945", "Ti 1.711 9.206 43.854", "Si 0.184 7.255 44.225", "Si 0.868 8.129 41.669", "Si 0.132 5.358 42.611", "Si 3.283 1.521 45.115", "Ti 3.290 9.270 46.703", "Ti 6.403 3.544 47.595", "Si 4.872 1.588 47.964", "Si 5.558 2.528 45.438", "Si 4.819 11.232 46.355", "Si 4.126 10.286 48.872", "Ti 4.119 6.479 50.450", "Ti 7.243 0.750 51.350", "Si 5.714 10.343 51.711", "Si 6.411 11.287 49.181", "Si 5.654 8.439 50.104", "Si 4.971 7.536 52.580", "Ti 4.974 3.731 54.163", "Si 7.246 8.537 52.907", "Si 6.501 5.692 53.809", "Si 7.137 10.178 45.141", "Ti 7.141 6.381 46.703", "Ti 2.553 0.657 47.596", "Si 1.024 10.248 47.968", "Si 1.709 11.179 45.443", "Si 0.969 8.343 46.348", "Si 0.275 7.399 48.870", "Ti 0.271 3.592 50.449", "Ti 3.393 9.412 51.350", "Si 1.865 7.455 51.710", "Si 2.560 8.399 49.181", "Si 1.805 5.549 50.106", "Si 1.121 4.649 52.580", "Ti 1.124 0.843 54.163", "Si 3.396 5.649 52.907", "Si 2.651 2.805 53.809", "Si 3.284 7.298 45.125", "Ti 3.294 3.498 46.695", "Ti 6.403 9.315 47.602", "Si 4.873 7.357 47.967", "Si 5.558 8.289 45.449", "Si 4.818 5.463 46.340", "Si 4.127 4.511 48.867", "Ti 4.120 0.705 50.452", "Ti 7.243 6.523 51.352", "Si 5.715 4.566 51.711", "Si 6.410 5.513 49.181", "Si 5.655 2.664 50.102", "Si 4.971 1.762 52.580", "Ti 4.974 9.505 54.163", "Si 7.246 2.762 52.907", "Si 6.501 11.466 53.809", "Si 7.133 4.417 45.113", "Ti 7.140 0.613 46.700", "Ti 2.555 6.428 47.599", "Si 1.020 4.477 47.970", "Si 1.712 5.407 45.443", "Si 0.973 2.573 46.355", "Si 0.277 1.624 48.869", "Ti 0.271 9.368 50.449", "Ti 3.395 3.637 51.348", "Si 1.866 1.680 51.710", "Si 2.560 2.625 49.179", "Si 1.805 11.325 50.103", "Si 1.121 10.423 52.580", "Ti 1.124 6.618 54.163", "Si 3.396 11.424 52.907", "Si 2.651 8.579 53.809"], "doped": ["Si 1.613 9.619 7.812", "Si 1.961 11.544 9.097", "Si 3.881 7.691 10.459", "Si 3.845 9.615 11.820", "Si 5.770 5.763 13.182", "Si 5.772 7.687 14.544", "Si 7.697 3.835 15.907", "Si 7.697 5.759 17.270", "Si 1.613 1.920 7.812", "Si 1.961 3.844 9.097", "Si 3.881 11.541 10.459", "Si 3.845 1.916 11.820", "Si 5.770 9.613 13.182", "Si 5.773 11.537 14.545", "Si 7.697 7.684 15.907", "Si 7.698 9.608 17.270", "Si 1.613 5.769 7.812", "Si 1.961 7.694 9.097", "Si 3.881 3.841 10.458", "Si 3.845 5.765 11.820", "Si 5.770 1.913 13.182", "Si 5.773 3.838 14.544", "Si 7.697 11.534 15.907", "Si 7.697 1.910 17.270", "Si 5.462 9.619 7.812", "Si 5.810 11.544 9.098", "Si 0.032 7.691 10.458", "Si 7.695 9.615 11.820", "Si 1.920 5.763 13.182", "Si 1.923 7.687 14.544", "Si 3.848 3.836 15.907", "Si 3.848 5.759 17.270", "Si 5.462 1.920 7.812", "Si 5.811 3.844 9.098", "Si 0.032 11.541 10.458", "Si 7.695 1.916 11.820", "Si 1.920 9.613 13.182", "Si 1.923 11.537 14.545", "Si 3.848 7.684 15.907", "Si 3.848 9.608 17.270", "Si 5.462 5.769 7.812", "Si 5.810 7.694 9.098", "Si 0.032 3.841 10.459", "Si 7.695 5.766 11.819", "Si 1.920 1.913 13.182", "Si 1.923 3.838 14.544", "Si 3.848 11.534 15.907", "Si 3.848 1.910 17.269", "H 0.140 9.620 7.609", "H 2.180 9.619 6.439", "H 0.139 1.919 7.610", "H 2.179 1.920 6.439", "H 0.139 5.769 7.609", "H 2.180 5.769 6.439", "H 6.028 9.619 6.439", "H 3.989 9.619 7.611", "H 3.989 1.920 7.610", "H 6.028 1.920 6.439", "H 6.028 5.769 6.439", "H 3.989 5.769 7.611", "Si 1.923 1.908 18.632", "Si 1.923 3.831 19.997", "Si 3.849 11.529 21.357", "Si 3.849 1.902 22.722", "Si 5.774 9.602 24.081", "Si 5.772 11.522 25.450", "Si 7.700 7.679 26.813", "Si 7.700 9.602 28.185", "Si 1.933 5.752 29.522", "Si 1.919 7.662 30.906", "Si 3.842 3.800 32.249", "Si 1.923 5.756 18.633", "Si 1.923 7.680 19.996", "Si 3.848 3.829 21.360", "Si 3.849 5.753 22.724", "Si 5.773 1.899 24.086", "Si 5.775 3.822 25.450", "Si 7.698 11.519 26.811", "Si 0.003 1.891 28.176", "Si 1.927 9.595 29.553", "Si 1.940 11.512 30.934", "Si 3.856 7.659 32.249", "Si 1.923 9.606 18.633", "Si 1.924 11.531 19.994", "Si 3.849 7.678 21.359", "Si 3.848 9.603 22.720", "Si 5.775 5.750 24.088", "Si 5.777 7.680 25.445", "Si 0.004 3.818 26.811", "Si 0.003 5.747 28.166", "Si 1.924 1.882 29.546", "Si 1.930 3.826 30.874", "Si 3.874 -0.013 32.315", "Si 5.772 1.908 18.632", "Si 5.773 3.831 19.996", "Si 7.697 11.529 21.355", "Si 7.698 1.901 22.722", "Si 1.922 9.604 24.080", "Si 1.925 11.523 25.450", "Si 3.846 7.680 26.796", "Si 3.846 9.589 28.179", "Si 5.764 5.749 29.507", "Si 5.779 7.649 30.893", "Si 7.699 3.873 32.213", "Si 5.773 5.757 18.633", "Si 5.773 7.681 19.996", "Si 7.697 3.828 21.359", "Si 7.697 5.752 22.721", "Si 1.924 1.898 24.084", "Si 1.924 3.822 25.443", "Si 3.849 11.519 26.817", "Si 3.848 1.896 28.178", "Si 5.769 9.589 29.544", "Si 5.763 11.520 30.898", "Si 7.692 7.623 32.277", "Si 5.772 9.606 18.632", "Si 5.772 11.531 19.993", "Si 7.697 7.678 21.359", "Si 7.698 9.605 22.718", "Si 1.922 5.751 24.084", "Si 1.919 7.680 25.441", "Si 3.846 3.818 26.807", "Si 3.845 5.755 28.149", "Si 5.777 1.899 29.537", "Si 5.762 3.840 30.879", "Si 7.682 11.498 32.253", "Si 3.830 5.726 33.593", "Si 5.875 1.958 34.992", "Si 5.737 3.842 36.477", "Si 0.111 11.151 37.803", "Si 3.905 9.565 33.631", "Si 5.706 5.687 34.983", "Si 5.695 7.560 36.412", "Si 7.650 4.516 37.815", "Si 3.860 1.928 33.694", "Si 5.806 9.543 35.060", "Si 5.905 -0.005 36.296", "Si 0.094 7.126 37.690", "Si 0.008 5.717 33.697", "Si 1.812 1.958 34.923", "Si 1.868 3.795 36.435", "Si 3.829 0.595 37.128", "Si 7.680 9.554 33.614", "Si 1.981 5.708 35.052", "Si 1.968 7.693 36.346", "Si 3.839 2.907 37.613", "Si 7.675 1.940 33.506", "Si 1.940 9.558 34.907", "Si 1.794 -0.038 36.160", "Si 3.765 7.634 37.915", "Ti 1.706 3.293 39.175", "Ti 4.675 9.109 40.070", "Si 3.144 7.187 40.515", "Si 3.240 5.369 38.960", "Si 2.469 4.309 41.376", "Ti 2.471 0.493 42.940", "Ti 5.562 6.347 43.831", "Si 4.037 4.383 44.208", "Si 4.729 5.320 41.685", "Si 3.969 2.477 42.611", "Ti 5.553 0.305 39.149", "Ti 0.889 6.141 40.020", "Si 6.959 4.347 40.477", "Si 6.945 2.401 39.053", "Si 6.278 1.391 41.376", "Ti 6.310 9.168 42.954", "Ti 1.709 3.457 43.837", "Si 0.179 1.516 44.233", "Si 0.851 2.428 41.698", "Si 0.128 11.163 42.685", "Ti 1.544 8.997 39.157", "Ti 4.696 3.375 40.087", "Si 3.241 1.388 40.491", "Si 3.149 10.960 39.063", "Si 2.378 10.051 41.377", "Ti 2.444 6.287 42.954", "Ti 5.560 0.562 43.852", "Si 4.030 10.152 44.229", "Si 4.689 11.059 41.699", "Si 3.978 8.256 42.618", "Ti 5.553 6.323 39.156", "Ti 0.893 0.524 40.065", "Si 7.089 10.056 40.635", "Si 6.703 9.114 38.554", "Si 6.285 7.245 41.319", "Ti 6.298 3.391 42.947", "Ti 1.709 9.212 43.842", "Si 0.180 7.261 44.214", "Si 0.860 8.132 41.655", "Si 0.128 5.358 42.613", "Si 3.280 1.523 45.113", "Ti 3.291 9.271 46.698", "Ti 6.401 3.547 47.591", "Si 4.871 1.590 47.961", "Si 5.553 2.529 45.436", "Si 4.818 11.235 46.348", "Si 4.125 10.289 48.868", "Ti 4.119 6.480 50.447", "Ti 7.242 0.751 51.348", "Si 5.714 10.344 51.710", "Si 6.411 11.288 49.178", "Si 5.653 8.442 50.101", "Si 4.971 7.536 52.580", "Ti 4.974 3.731 54.163", "Si 7.246 8.537 52.907", "Si 6.501 5.692 53.809", "Si 7.138 10.180 45.130", "Ti 7.139 6.387 46.698", "Ti 2.551 0.659 47.594", "Si 1.024 10.250 47.963", "Si 1.710 11.181 45.436", "Si 0.968 8.348 46.341", "Si 0.275 7.401 48.866", "Ti 0.271 3.593 50.447", "Ti 3.393 9.412 51.349", "Si 1.864 7.456 51.710", "Si 2.559 8.401 49.178", "Si 1.803 5.552 50.104", "Si 1.121 4.649 52.580", "Ti 1.124 0.843 54.163", "Si 3.396 5.649 52.907", "Si 2.651 2.805 53.809", "Si 3.282 7.303 45.117", "Ti 3.293 3.501 46.692", "Ti 6.402 9.318 47.595", "Si 4.873 7.361 47.962", "Si 5.558 8.295 45.439", "Si 4.818 5.465 46.338", "Si 4.126 4.514 48.863", "Ti 4.120 0.707 50.449", "Ti 7.242 6.526 51.350", "Si 5.715 4.568 51.710", "Si 6.408 5.515 49.179", "Si 5.655 2.665 50.101", "Si 4.971 1.762 52.580", "Ti 4.974 9.505 54.163", "Si 7.246 2.762 52.907", "Si 6.501 11.466 53.809", "Si 7.130 4.418 45.111", "Ti 7.140 0.613 46.695", "Ti 2.554 6.431 47.594", "Si 1.019 4.480 47.966", "Si 1.707 5.413 45.436", "Si 0.971 2.575 46.351", "Si 0.277 1.626 48.865", "Ti 0.270 9.370 50.447", "Ti 3.394 3.638 51.346", "Si 1.866 1.680 51.710", "Si 2.558 2.626 49.177", "Si 1.805 11.326 50.101", "Si 1.121 10.423 52.580", "Ti 1.124 6.618 54.163", "Si 3.396 11.424 52.907", "Si 2.651 8.579 53.809", "H 1.519 1.528 38.627"]}, "run_times": ["r²SCAN relaxation in our DFT code, 36 runs (254 to 255 atoms): 392 to 1,127 s each on 16 vCPUs (AMD EPYC, Intel Xeon).", "search of the dopant's sites with the learned potential PET-MAD (254 atoms): 1,401 s on 16 vCPUs (Intel Xeon).", "r²SCAN single point in our DFT code, 13 runs (2 to 255 atoms): 3 to 870 s each on 16 vCPUs (AMD EPYC).", "r²SCAN relaxation in our DFT code, 6 runs (255 to 509 atoms): 612 to 1,252 s each on 32 vCPUs (AMD EPYC).", "r²SCAN single point in our DFT code, 14 runs (255 to 509 atoms): 409 to 914 s each on 32 vCPUs (AMD EPYC).", "run in our DFT code that needed a larger machine, 2 runs (255 atoms): 685 to 895 s each on 16 vCPUs (AMD EPYC).", "HSE06 single point in our DFT code, 10 runs (254 to 255 atoms): 139 to 579 s each on 32 vCPUs (AMD EPYC).", "r²SCAN band edges of a bulk crystal in our DFT code, 2 runs (2 atoms): 5 s each on 16 vCPUs (AMD EPYC).", "HSE06 band edges of a bulk crystal in our DFT code (2 atoms): 7 s on 16 vCPUs (AMD EPYC)."]}